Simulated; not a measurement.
{"formula": "YRu2Zn2C", "space_group": "P4/mmm", "property": "Mössbauer parameters", "of": {"nucleus": "99Ru"}, "method": {"name": "r²SCAN", "program": "dft", "known_error": "In our tests its isomer shifts missed 11 measured ones by 0.06 mm/s on average, of a range of 1.9."}, "notes": ["The parameters are for atoms at rest. Velocities are for the γ ray of 89.4 keV. The coupling is eQVzz, for the excited level's tabulated quadrupole moment Q of +231 mb (Stone, IAEA, INDC(NDS)-0833, 2021).", "The isomer shift is against Ru metal, from the density at the nucleus by a straight line that is fitted to the measured shifts of 11 sites. Four of those are complex ions, which we calculated in salts of our own choice. We haven't compared this nucleus's calculated couplings with measured ones."], "structure": {"cell": {"a": 4.069, "c": 5.419}, "sites": [["Y", "1a", 0, 0, 0], ["Ru", "2e", 0, 0.5, 0.5], ["Zn", "2h", 0.5, 0.5, 0.2177], ["C", "1b", 0, 0, 0.5]], "relaxed_in": "r²SCAN", "starting_structure": "a calculated one from the Alexandria database"}, "values": {"sites": {"Ru": {"isomer_shift_mm_per_s": -0.31, "quadrupole_coupling_mm_per_s": 0.73, "Vzz_1e21_V_per_m2": 9.46, "asymmetry": 0.43, "Vzz_axis": "along c"}}}, "ground_state": {"method": "r²SCAN", "program": "dft", "energy_above_hull_meV_per_atom": 0, "magnetic_order": "none"}, "notes_on_the_results": {"notes": ["By Löwdin's projections, Ru's d orbitals hold 7.48 electrons, and dxy + dx²−y² − (dxz + dyz)/2 − dz² is −0.33, with z along the axis of Vzz. These counts move charge from anions to cations, so they compare only between sites with like neighbours, and to about 0.03 electron. A positive imbalance makes Vzz more positive, but uneven p orbitals, which aren't counted, often outweigh it."]}, "run_times": {"this_property": ["r²SCAN single point with electric field gradients (6 atoms, 4,312 k-points): 11 s on 16 vCPUs (AMD EPYC).", "r²SCAN single point with electric field gradients (6 atoms, 1,936 k-points): 19 s on 4 vCPUs (AMD EPYC).", "r²SCAN single point (6 atoms, 972 k-points): 15 s on 4 vCPUs (AMD EPYC).", "Together these used 5.2 vCPU-minutes."]}}